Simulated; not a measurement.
{"property": "hyperfine couplings of a paramagnetic defect, as ESR and ENDOR would see them", "host": "wurtzite AlN", "formula": "AlN", "defect": "Ge on a site of Al next to a vacancy of Al", "symbol": "Ge_Al–v_Al", "charge": 0, "spin_S": "1", "method": "Every coupling is calculated by DFT, and not measured, in the plane-wave PAW program VASP 6.6.1 (a patched build), with the tensors as in Szász, Hornos, Marsman and Gali (Phys. Rev. B 88, 075202). Each is under its method's name: the screened hybrid HSE06; DD-PBE0, an unscreened hybrid with a share of 1/ε∞ = 0.236 of exact exchange (with ε∞ from r²SCAN in our DFT code); the meta-GGA r²SCAN; or the GGA PBEsol. With less exact exchange a trapped carrier tends to spread further. The cell has 160 sites, on r²SCAN's lattice from our DFT code, with the Γ point alone, a cutoff of 400 eV and the PAW files Al_GW, Ge_d_GW and N. The starting structure and the spin came from an earlier search over sites, shapes and spins, in r²SCAN and HSE06 in our DFT code. HSE06 relaxed it at that spin, aiming at forces under 0.05 eV/Å. Each method was then made self-consistent at that one structure and spin, from HSE06's orbitals. To show the one k-point's error, which is probably smaller in the hybrids, PBEsol was also run on a 2×2×2 Monkhorst–Pack mesh. The contact term includes VASP's perturbative term for the core's polarisation at N, which VASP finds with a GGA's potential in every method. It leaves out the frozen core's polarisation at Al and Ge. No zero-field splitting is given, since this method can't give one for spins on heavier atoms or on separate anions. The calculation is scalar-relativistic, with no spin–orbit coupling, and so has no g shift and no orbital term. It has no vibrations either. Nuclear spins, moments and abundances are from EasySpin's table, after Stone (IAEA INDC(NDS)-0658 and 0650).", "lab_check": "For nuclei other than transition-metal guests' own, the method passed its check against 73 measured couplings of 45 centres: HSE06's median error in a coupling's size was 7%, with 65 within 30%. DD-PBE0's was 7%, r²SCAN's 10% and PBEsol's 19%. HSE06's median error in 16 measured quadrupole couplings' sizes was 8%, and 58 of 71 centres had the point group of their source's model. Signs weren't checked, and many of the measured values were read from abstracts or from others' tables. Another 8 measured centres have no finished calculation.", "known_error": "In tests in HSE06 on a few centres, the largest coupling of the atom with the most spin changed by up to 7% in a cell twice as large (5 centres, in SiC, AlN, Si₃N₄ and HfO₂), by up to 3% with a higher cutoff and finer grids (9 centres), and by under 1% when relaxed further (10). In the first two of those tests, weaker couplings changed by up to 11% and 6%. All of those were at the Γ point. For five more centres in smaller cells of InGaZnO₄, In₂O₃ and ZnO, three of them at a mean-value point, the higher cutoff and finer grids changed none by over 4%. In narrower gaps the spin reaches further, and the errors are larger: for Se⁺ in Si, in PBEsol, 512 sites on a mesh changed the nearest Si's coupling by about 20%, and a weaker one by over a factor of two. Each PAW file was tested on a few small radicals or free ions, against all-electron X2C in PySCF in the same functional, with the coupling's operator by our own code. Each isotope below has VASP's error in a for the worst test with s-like spin, and for the worst with pure p or d spin, whose a comes from polarisation alone, where there was such a test. Those errors are percentages of the all-electron HSE06 value, and a positive one lies on the side away from zero. With p or d spin, much of r²SCAN's and PBEsol's difference from HSE06 in a is this error in the core's treatment, so b and the atoms' spins compare the functionals more fairly. The field gradients weren't tested in that way. Quadrupole couplings of B, Zn, Ga, Ge and In may be somewhat off. Searching 61 defects again, with three times the random moves, found a lower state at 7 of their 183 stable charges (4%).", "definitions": "Couplings are for H = S·A·I, with the state's whole spin S, and include the sign of the isotope's magnetic moment. The isotropic part a is the contact term. The axial part b is half of the dipolar principal value of largest size, so an axial tensor has a + 2b along its axis and a − b across it. At g = 2, 28.0 MHz splits a line by 1 mT. Vzz is the electric field gradient's principal value of largest size, and η is |Vxx − Vyy|/|Vzz|. In the methods other than HSE06, b and Vzz are from the principal values whose axes lie nearest to HSE06's. An atom's spin is the net spin, in electrons, of all the space that is nearer to it than to any other atom, so a vacancy's is shared among its neighbours. The parts by angular momentum are those within its PAW sphere, which misses much of a diffuse orbital and can take in some of a neighbour's. Places are in Å from the defect's middle. They and the axes are in the Cartesian frame of the primitive cell below. A small v is a vacancy.", "notes": ["The quadrupole coupling of Al may be somewhat too small, through its PAW file."], "structure_in_HSE06": {"in_words": "One Ge lies on a 4-fold site of Al, with 4 N at 1.79 to 1.90 Å. A 4-fold site of Al is empty, 3.01 Å from the Ge.", "atoms_as_element_x_y_z_spin": ["Ge 0.78 0.45 -1.21 0.00", "N 0.92 0.55 0.58 0.03", "N -0.75 -0.44 -1.87 0.00", "N 2.31 -0.44 -1.88 0.00", "N 0.77 2.23 -1.88 0.00", "N -0.80 -2.38 0.61 0.14", "N -2.54 0.57 0.54 0.81", "N -0.79 -0.45 3.36 0.78"]}, "spin_on_all_atoms_by_element": {"HSE06": {"Al": 0.01, "Ge": 0.0, "N": 1.99}, "DD-PBE0": {"Al": 0.01, "Ge": 0.0, "N": 1.99}, "r²SCAN": {"Al": 0.0, "Ge": 0.0, "N": 2.0}, "PBEsol": {"Al": 0.04, "Ge": 0.0, "N": 1.95}, "PBEsol on the mesh": {"Al": 0.05, "Ge": 0.0, "N": 1.95}}, "isotopes": {"⁷³Ge": {"I": "9/2", "γ/2π_MHz/T": -1.49, "Q_barn": -0.19, "natural_abundance_percent": 7.73, "tests_on_radicals": {"with s-like spin": {"all_electron_a_in_HSE06_MHz": -209, "VASP's_error_percent": {"HSE06": -3, "r²SCAN": -4, "PBEsol": 0}}, "with pure p spin": {"all_electron_a_in_HSE06_MHz": -60.2, "VASP's_error_percent": {"HSE06": -12, "r²SCAN": -18, "PBEsol": 1}}, "VASP's_error_in_b_in_HSE06_percent": -1}}, "¹⁴N": {"I": "1", "γ/2π_MHz/T": 3.078, "Q_barn": 0.02044, "natural_abundance_percent": 99.632, "tests_on_radicals": {"with s-like spin": {"all_electron_a_in_HSE06_MHz": 127, "VASP's_error_percent": {"HSE06": 2, "r²SCAN": 13, "PBEsol": 5}}, "with pure p spin": {"all_electron_a_in_HSE06_MHz": 26.2, "VASP's_error_percent": {"HSE06": 6, "r²SCAN": 67, "PBEsol": 22}}, "VASP's_error_in_b_in_HSE06_percent": 3}}, "²⁷Al": {"I": "5/2", "γ/2π_MHz/T": 11.103, "Q_barn": 0.1466, "natural_abundance_percent": 100.0, "tests_on_radicals": {"with s-like spin": {"all_electron_a_in_HSE06_MHz": 640, "VASP's_error_percent": {"HSE06": -1, "r²SCAN": -5, "PBEsol": 0}}, "with pure p spin": {"all_electron_a_in_HSE06_MHz": -118, "VASP's_error_percent": {"HSE06": 4, "r²SCAN": 11, "PBEsol": -4}}, "VASP's_error_in_b_in_HSE06_percent": 0}}}, "about_the_shells": "No symmetry was imposed on the runs. The approximate point group has those of the crystal's operations that keep the nearby atoms within 0.07 Å (0.2 Å in a flexible network, if its bonds match), and the main spins and their couplings within 15%, in HSE06 or on a mesh if one was run. Spins and tensors are averaged over it, since the supercell and its k-point often have less symmetry than the defect. Where they split like nuclei by more than that, the group found is too low. A shell is the nuclei of one element that lie about as far from the defect's middle and whose principal values match within about 5% of the largest, by symmetry or by chance. Its values are their mean, and its place, neighbours and axis are those of one of them. Only the defect's own atoms, those with the most spin and the most strongly coupled are given, and none that lies nearly as close to the defect's image in the next cell. The values are for one frozen structure, whose spin can be gathered on fewer atoms than ESR finds. A real centre that hops or tunnels between like distortions shows their average, and one on another of the host's sites may differ.", "approximate_point_group": "C1", "shells": [{"nucleus": "⁷³Ge", "count": 1, "role": "the defect's own", "place_Å": "0.78 0.45 -1.21", "from_the_nearest_atom_with_the_most_spin_Å": 3.75, "neighbours": "4 N at 1.79 to 1.90 Å", "spin_on_each_atom": {"HSE06": 0.0, "DD-PBE0": 0.0, "r²SCAN": 0.0, "PBEsol": 0.001, "PBEsol on the mesh": 0.001}, "spin_in_its_sphere_in_HSE06": {"d": 0.001}, "isotropic_a_MHz": {"HSE06": 0.33, "DD-PBE0": 0.33, "r²SCAN": 0.46, "PBEsol": 0.65, "PBEsol on the mesh": 0.41}, "axial_b_MHz": {"HSE06": 0.03, "DD-PBE0": 0.03, "r²SCAN": 0.03, "PBEsol": 0.03, "PBEsol on the mesh": 0.03}, "principal_values_in_HSE06_MHz": [0.38, 0.32, 0.28], "quadrupole_coupling_eQVzz/h_MHz": {"HSE06": 35.8, "DD-PBE0": 35.7, "r²SCAN": 33.8, "PBEsol": 32.4, "PBEsol on the mesh": 33.1}, "η_in_HSE06": 0.22}, {"nucleus": "¹⁴N", "count": 1, "role": "the one with the most spin in HSE06", "place_Å": "-2.54 0.57 0.54", "neighbours": "3 Al at 1.87 to 1.88 Å", "spin_on_each_atom": {"HSE06": 0.809, "DD-PBE0": 0.806, "r²SCAN": 0.763, "PBEsol": 0.662, "PBEsol on the mesh": 0.658}, "spin_in_its_sphere_in_HSE06": {"s": 0.021, "p": 0.508}, "isotropic_a_MHz": {"HSE06": 15.0, "DD-PBE0": 14.8, "r²SCAN": 25.3, "PBEsol": 10.6, "PBEsol on the mesh": 10.3}, "core's_part_of_a_in_HSE06_MHz": -18.2, "axial_b_MHz": {"HSE06": 18.3, "DD-PBE0": 18.3, "r²SCAN": 17.6, "PBEsol": 14.9, "PBEsol on the mesh": 14.7}, "principal_values_in_HSE06_MHz": [51.7, -3.42, -3.17], "axis_of_b_in_HSE06": "0.82 -0.48 0.31", "quadrupole_coupling_eQVzz/h_MHz": {"HSE06": 5.35, "DD-PBE0": 5.35, "r²SCAN": 5.02, "PBEsol": 4.22, "PBEsol on the mesh": 4.18}, "η_in_HSE06": 0.04}, {"nucleus": "¹⁴N", "count": 1, "place_Å": "-0.79 -0.45 3.36", "from_the_nearest_atom_with_the_most_spin_Å": 3.47, "neighbours": "3 Al at 1.87 Å", "spin_on_each_atom": {"HSE06": 0.776, "DD-PBE0": 0.773, "r²SCAN": 0.723, "PBEsol": 0.618, "PBEsol on the mesh": 0.625}, "spin_in_its_sphere_in_HSE06": {"s": 0.02, "p": 0.493}, "isotropic_a_MHz": {"HSE06": 13.9, "DD-PBE0": 13.6, "r²SCAN": 23.6, "PBEsol": 9.36, "PBEsol on the mesh": 9.5}, "core's_part_of_a_in_HSE06_MHz": -17.7, "axial_b_MHz": {"HSE06": 17.8, "DD-PBE0": 17.8, "r²SCAN": 16.9, "PBEsol": 14.0, "PBEsol on the mesh": 14.2}, "principal_values_in_HSE06_MHz": [49.5, -4.05, -3.81], "axis_of_b_in_HSE06": "0.00 0.01 1.00", "quadrupole_coupling_eQVzz/h_MHz": {"HSE06": 5.17, "DD-PBE0": 5.16, "r²SCAN": 4.77, "PBEsol": 3.93, "PBEsol on the mesh": 3.97}, "η_in_HSE06": 0.01}, {"nucleus": "²⁷Al", "count": 1, "place_Å": "-3.91 -0.50 1.23", "from_the_nearest_atom_with_the_most_spin_Å": 1.87, "neighbours": "4 N at 1.87 to 1.89 Å", "spin_on_each_atom": {"HSE06": -0.001, "DD-PBE0": -0.001, "r²SCAN": -0.003, "PBEsol": 0.001, "PBEsol on the mesh": 0.001}, "spin_in_its_sphere_in_HSE06": {"s": -0.003, "p": -0.005, "d": 0.004}, "isotropic_a_MHz": {"HSE06": -14.5, "DD-PBE0": -14.4, "r²SCAN": -14.5, "PBEsol": -11.8, "PBEsol on the mesh": -11.5}, "axial_b_MHz": {"HSE06": 0.56, "DD-PBE0": 0.55, "r²SCAN": 0.41, "PBEsol": 0.44, "PBEsol on the mesh": 0.41}, "principal_values_in_HSE06_MHz": [-15.2, -14.9, -13.4], "axis_of_b_in_HSE06": "0.59 0.70 -0.40", "quadrupole_coupling_eQVzz/h_MHz": {"HSE06": -3.57, "DD-PBE0": -3.57, "r²SCAN": -3.45, "PBEsol": -3.54, "PBEsol on the mesh": -3.58}, "η_in_HSE06": 0.68}, {"nucleus": "²⁷Al", "count": 1, "place_Å": "-2.37 0.47 3.71", "from_the_nearest_atom_with_the_most_spin_Å": 3.17, "neighbours": "4 N at 1.87 to 1.90 Å", "spin_on_each_atom": {"HSE06": 0.0, "DD-PBE0": 0.001, "r²SCAN": -0.002, "PBEsol": 0.002, "PBEsol on the mesh": 0.002}, "spin_in_its_sphere_in_HSE06": {"s": -0.003, "p": -0.005, "d": 0.004}, "isotropic_a_MHz": {"HSE06": -14.1, "DD-PBE0": -13.9, "r²SCAN": -13.6, "PBEsol": -10.4, "PBEsol on the mesh": -10.5}, "axial_b_MHz": {"HSE06": 0.48, "DD-PBE0": 0.48, "r²SCAN": 0.35, "PBEsol": 0.4, "PBEsol on the mesh": 0.41}, "principal_values_in_HSE06_MHz": [-14.7, -14.3, -13.1], "axis_of_b_in_HSE06": "0.86 -0.48 0.16", "quadrupole_coupling_eQVzz/h_MHz": {"HSE06": 3.92, "DD-PBE0": 3.92, "r²SCAN": 3.85, "PBEsol": 3.99, "PBEsol on the mesh": 3.94}, "η_in_HSE06": 0.14}, {"nucleus": "²⁷Al", "count": 1, "place_Å": "0.81 0.47 3.69", "from_the_nearest_atom_with_the_most_spin_Å": 4.6, "neighbours": "4 N at 1.87 to 1.91 Å", "spin_on_each_atom": {"HSE06": 0.0, "DD-PBE0": 0.0, "r²SCAN": -0.002, "PBEsol": 0.002, "PBEsol on the mesh": 0.002}, "spin_in_its_sphere_in_HSE06": {"s": -0.003, "p": -0.005, "d": 0.004}, "isotropic_a_MHz": {"HSE06": -14.0, "DD-PBE0": -13.9, "r²SCAN": -13.8, "PBEsol": -10.8, "PBEsol on the mesh": -10.9}, "axial_b_MHz": {"HSE06": 0.52, "DD-PBE0": 0.52, "r²SCAN": 0.4, "PBEsol": 0.45, "PBEsol on the mesh": 0.46}, "principal_values_in_HSE06_MHz": [-14.7, -14.4, -13.0], "axis_of_b_in_HSE06": "0.89 0.45 -0.02", "quadrupole_coupling_eQVzz/h_MHz": {"HSE06": 4.89, "DD-PBE0": 4.89, "r²SCAN": 4.74, "PBEsol": 4.8, "PBEsol on the mesh": 4.76}, "η_in_HSE06": 0.12}, {"nucleus": "²⁷Al", "count": 1, "place_Å": "-2.31 2.29 1.23", "from_the_nearest_atom_with_the_most_spin_Å": 1.87, "neighbours": "4 N at 1.87 to 1.89 Å", "spin_on_each_atom": {"HSE06": 0.001, "DD-PBE0": 0.001, "r²SCAN": -0.001, "PBEsol": 0.002, "PBEsol on the mesh": 0.003}, "spin_in_its_sphere_in_HSE06": {"s": -0.003, "p": -0.005, "d": 0.005}, "isotropic_a_MHz": {"HSE06": -13.7, "DD-PBE0": -13.6, "r²SCAN": -13.8, "PBEsol": -11.0, "PBEsol on the mesh": -10.8}, "axial_b_MHz": {"HSE06": 0.64, "DD-PBE0": 0.64, "r²SCAN": 0.5, "PBEsol": 0.51, "PBEsol on the mesh": 0.52}, "principal_values_in_HSE06_MHz": [-14.5, -14.1, -12.4], "axis_of_b_in_HSE06": "0.36 0.83 0.42", "quadrupole_coupling_eQVzz/h_MHz": {"HSE06": -2.98, "DD-PBE0": -2.98, "r²SCAN": -2.91, "PBEsol": -3.06, "PBEsol on the mesh": -3.03}, "η_in_HSE06": 0.82}, {"nucleus": "²⁷Al", "count": 1, "place_Å": "-0.78 -2.29 3.67", "from_the_nearest_atom_with_the_most_spin_Å": 4.59, "neighbours": "4 N at 1.87 to 1.92 Å", "spin_on_each_atom": {"HSE06": -0.004, "DD-PBE0": -0.004, "r²SCAN": -0.005, "PBEsol": -0.001, "PBEsol on the mesh": -0.001}, "spin_in_its_sphere_in_HSE06": {"s": -0.003, "p": -0.006, "d": 0.003}, "isotropic_a_MHz": {"HSE06": -13.8, "DD-PBE0": -13.7, "r²SCAN": -13.5, "PBEsol": -10.7, "PBEsol on the mesh": -10.8}, "axial_b_MHz": {"HSE06": 0.45, "DD-PBE0": 0.45, "r²SCAN": 0.33, "PBEsol": 0.37, "PBEsol on the mesh": 0.38}, "principal_values_in_HSE06_MHz": [-14.3, -14.1, -12.9], "axis_of_b_in_HSE06": "-0.04 1.00 0.00", "quadrupole_coupling_eQVzz/h_MHz": {"HSE06": 6.08, "DD-PBE0": 6.08, "r²SCAN": 5.9, "PBEsol": 5.93, "PBEsol on the mesh": 5.9}, "η_in_HSE06": 0.13}], "agreement_between_methods": {"about": "Each is against HSE06. The overlap is 1 − Σ|s − s′|/Σ(|s| + |s′|) over all atoms, and is 1 where their spins are the same. The counts and the mean are over the shells above that have a principal value of 5 MHz or more in HSE06, and the mean is of the changes' sizes, in the principal value whose axis lies nearest to that of HSE06's largest. DD-PBE0 has nearly HSE06's share of exact exchange in this host, so their agreement is little test.", "DD-PBE0": {"overlap_of_the_atoms'_spins": 1.0, "shells_with_the_same_sign_of_a": "7 of 7", "same_strongest_shell": true, "mean_change_in_the_largest_principal_value_percent": 1}, "r²SCAN": {"overlap_of_the_atoms'_spins": 0.94, "shells_with_the_same_sign_of_a": "7 of 7", "same_strongest_shell": true, "mean_change_in_the_largest_principal_value_percent": 6}, "PBEsol": {"overlap_of_the_atoms'_spins": 0.85, "shells_with_the_same_sign_of_a": "7 of 7", "same_strongest_shell": true, "mean_change_in_the_largest_principal_value_percent": 22}}, "host_crystal": {"space_group": "P6_3mc", "primitive_cell_Å": ["3.1071 0.0000 0.0000", "-1.5536 2.6908 0.0000", "0.0000 0.0000 4.9789"], "supercell_matrix": [[-4, 0, 0], [1, -2, 2], [2, 5, 0]], "nearest_image_Å": 12.4}, "run_times": ["a rough start in PBEsol or PBEsol+U, an HSE06 relaxation, and the couplings in HSE06 and then in the three other methods, and in PBEsol on a mesh, in VASP (159 atoms): 3,966 s on 16 vCPUs (AMD EPYC)."]}